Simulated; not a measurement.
{"formula": "YPd8Zn2", "space_group": "C2/m", "property": "Bader charges", "method": {"name": "r²SCAN, with Bader's analysis of the density", "program": "our DFT code", "known_error": "In our tests on over 100 crystals, our DFT code's and VASP's mean charges of an element differed by 0.01 e in the median, and by about 0.3 e at most, in perchlorates, where our DFT code's match a calculation with all the electrons."}, "notes": ["Sites are numbered by element in the order of the structure's list, and are given only where an element's atoms differ by 0.05 e or more.", "A Bader charge is not an oxidation state: in a salt it's usually smaller, and in an alloy it also counts how the atoms share the space.", "Our own script averages the atoms' charges, and gives any maximum of the density on a bond between two like atoms of a non-metal or metalloid to those atoms.", "Electrons between the atoms, as in an electride, count as an atom's unless the density has a maximum there."], "structure": {"cell": {"a": 13.923, "b": 4.078, "c": 6.328, "beta": 108.05}, "sites": [["Y", "2a", 0, 0, 0], ["Pd", "4i", 0.1023, 0, 0.4753], ["Pd", "4i", 0.1838, 0, 0.9265], ["Pd", "4i", 0.3506, 0, 0.784], ["Pd", "4i", 0.4549, 0, 0.278], ["Zn", "4i", 0.276, 0, 0.3482]], "relaxed_in": "r²SCAN", "starting_structure": "a calculated one from the Alexandria database"}, "values": {"mean_charges_e": {"Y": 1.74, "Pd": -0.35, "Zn": 0.52}, "charges_of_unlike_sites_e": {"Pd1": -0.31, "Pd2": -0.31, "Pd3": -0.42, "Pd4": -0.35}, "mean_basin_volumes_Å3": {"Y": 13.0, "Pd": 16.9, "Zn": 11.4}}, "ground_state": {"method": "r²SCAN", "program": "our DFT code", "energy_above_hull_meV_per_atom": 53, "magnetic_order": "none"}, "run_times": {"this_property": ["Our DFT code, r²SCAN single point with Bader charges (11 atoms, 560 k-points): 14 s on 16 vCPUs (AMD EPYC)."]}}